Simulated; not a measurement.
{"formula": "SrBrCl", "space_group": "P2_1/m", "property": "band gap", "method": {"name": "HSE06, without phonons or spin–orbit coupling, but for the values that name the coupling", "program": "dft"}, "notes": ["The change that spin–orbit coupling makes to the gap is from HSE06 made self-consistent with it."], "caution": "The crystal's structure or ground state is in some doubt; see the notes after the results.", "values": {"band_gap_eV": 6.27, "gap_type": "direct", "valence_top_at": "Γ", "conduction_bottom_at": "Γ", "least_direct_gap_eV": 6.27, "band_gap_with_spin_orbit_eV": 6.12, "least_direct_gap_with_spin_orbit_eV": 6.12}, "structure": {"cell": {"a": 5.772, "b": 4.6, "c": 7.536, "beta": 106.85}, "sites": [["Sr", "2e", 0.1682, 0.25, 0.2659], ["Br", "2e", 0.7306, 0.25, 0.4333], ["Cl", "2e", 0.7463, 0.25, 0.9384]], "relaxed_in": "r²SCAN+rVV10", "starting_structure": "a calculated one from the Alexandria database"}, "ground_state": {"method": "r²SCAN+rVV10", "program": "dft", "energy_above_hull_meV_per_atom": 62, "band_gap_eV": 5.59, "magnetic_order": "none"}, "notes_on_the_results": {"notes": ["The remaining notes are on the crystal's structure and ground state.", "The crystal lies 62 meV per atom above another structure of this formula, one from our own calculations in space group Pnma."], "on_the_method": {"known_error": "In our tests on 19 halides to which it gave over 6 eV, HSE06 was 2 eV narrower than the measured gap on average."}}, "run_times": {"this_property": ["HSE06 single point with band energies (6 atoms, 24 k-points, bands at 4 k-points): 4 s on 16 vCPUs (AMD EPYC).", "r²SCAN+SOC single point with band energies (6 atoms, 36 k-points, with a search for the band edges over many further k-points): 5 s on 16 vCPUs (Intel Xeon).", "HSE06+SOC single point (6 atoms, 24 k-points): 19 s on 16 vCPUs (Intel Xeon).", "r²SCAN single point, 2 runs (6 atoms): 4 s (48 k-points) and 6 s (210 k-points) on 4 vCPUs (AMD EPYC).", "r²SCAN single point with band energies, 3 runs (6 atoms, 48 k-points): from 5 s (bands at 20 k-points) to 11 s (bands at 121 k-points) on 4 vCPUs (AMD EPYC), summing to 21 s.", "Together these used 9.5 vCPU-minutes."]}}